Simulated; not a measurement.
{"formula": "Mn(OH)2", "space_group": "P-3m1", "property": "band gap", "method": {"name": "HSE06, without phonons or spin–orbit coupling", "program": "dft", "known_error": "In our tests on eight chalcogenides of divalent manganese, HSE06 missed the measured gap by 0.3 eV on average, and was about 1 eV too narrow in the one oxide."}, "notes": ["Whether the gap is direct is judged in the zone of the magnetic cell, which is 4 times as large as the crystal's primitive cell and folds its bands.", "Excitations within a partly filled d shell can absorb light far below this gap.", "The remaining notes are on the crystal's structure and ground state.", "r²SCAN+U+rVV10 can choose the wrong magnetic order, or give one to a crystal that really has none."], "structure": {"cell": {"a": 3.316, "c": 4.593}, "sites": [["Mn", "1a", 0, 0, 0], ["O", "2d", "1/3", "2/3", 0.2344], ["H", "2d", "1/3", "2/3", 0.4444]], "relaxed_in": "r²SCAN+U+rVV10 (U = 1.7 eV on Mn)", "starting_structure": "a calculated one from the Materials Project"}, "values": {"band_gap_eV": 3.51, "gap_type": "indirect", "least_direct_gap_eV": 3.58, "sizes_of_the_largest_moments_within_atomic_spheres_μB": {"Mn": 4.3}}, "measured": ["Measured: ordered moment 4.9 μB (trigonal, for Mn, 4.2 K)."], "ground_state": {"method": "r²SCAN+U+rVV10", "program": "dft", "energy_above_hull_meV_per_atom": 0, "band_gap_eV": 2.43, "magnetic_order": "antiferromagnetic"}, "run_times": {"this_property": ["HSE06 single point with band energies (20 atoms, 48 k-points, bands at 5 k-points, spin-polarised): 22 s on 16 vCPUs (AMD EPYC)."]}}